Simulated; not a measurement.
{"formula": "ThCr2Ge2", "space_group": "I4/mmm", "property": "surface energy and work function", "of": {"face": "(1 0 1)", "termination": "Ge, with Cr at 0.52 Å beneath it as cut"}, "method": {"name": "r²SCAN on a slab", "program": "dft", "known_error": "In our r²SCAN tests on four faces of Fe and Ni, work functions were 0.25 to 1.0 eV too low, and Fe's mean surface energy matched measurement; other magnets' are untested."}, "notes": ["The slab was started in the crystal's magnetic order, and no other was tried at the face.", "The surface stress is rough: in our test on one face of a metal, it went from 0.8 to 1.9 N/m with the mesh and the thickness.", "The moments are sizes, for each element's outermost atoms, however deep those lie. Each is within a sphere whose radius is about 0.4 of its atom's shortest bond, so a change in that bond at the face changes the value by that alone.", "The slab is bare and stoichiometric. A learned potential (PET-OMat) chose its cut and starting positions, from which r²SCAN relaxed it. A reconstruction may have been missed, and no other thickness was tried.", "The values leave out spin–orbit coupling.", "The remaining notes are on the crystal's structure and ground state.", "r²SCAN can give a metal moments that are too large, or that the real one lacks, and can choose the wrong order.", "r²SCAN's large moments on Cr made several metals' volumes over 5% too large in our tests."], "values": {"surface_energy_J_per_m2": 1.7, "work_function_eV": 4.69, "tensile_surface_stress_averaged_over_directions_N_per_m": 1.0, "outer_atoms_move_out_from_slab_middle_A": {"Ge": -0.03}, "moment_within_spheres_of_topmost_atoms_μB": {"Cr": 3.33}, "their_moment_within_spheres_in_the_crystal_μB": {"Cr": 3.17}}, "structure": {"cell": {"a": 4.197, "c": 10.775}, "sites": [["Th", "2a", 0, 0, 0], ["Cr", "4d", 0, 0.5, 0.25], ["Ge", "4e", 0, 0, 0.3835]], "relaxed_in": "r²SCAN", "starting_structure": "a calculated one from the Materials Project", "slab": {"atoms": 15, "thickness_A": 11.7, "surface_cell": {"a": 4.2, "b": 6.15, "gamma": 109.9}}}, "ground_state": {"method": "r²SCAN", "program": "dft", "energy_above_hull_meV_per_atom": 0, "magnetic_order": "antiferromagnetic"}, "notes_on_the_results": {"notes": ["The cut breaks 16.5 Th–Ge (3.22 Å), 8.2 Cr–Cr (2.97 Å), 8.2 Cr–Ge (2.54 Å), 8.2 Th–Cr (3.41 Å) and 4.1 Ge–Ge (2.51 Å) bonds per nm², for the two new faces together.", "Another cut of this face gives 1.81 J/m²."]}, "run_times": {"this_property": ["The learned potential PET-OMat, first guess at the structure, which DFT may not use (5 atoms): 8 s on 4 vCPUs (Intel Xeon).", "The learned potential PET-OMat, screening and relaxations of candidate slabs, 3 runs (at most 96 atoms): from 24 s (1 face) to 2.7 min (13 faces) on 16 vCPUs, summing to 3.8 min.", "r²SCAN relaxation in a fixed cell, 5 runs (spin-polarised, cell with vacuum): from 15 s (10 atoms, 81 k-points, 4 steps) to 4.2 min (20 atoms, 45 k-points, 7 steps) on 16 vCPUs, summing to 11 min.", "r²SCAN single point, 10 runs (spin-polarised): from 16 s (5 atoms, 13×13×13 k-mesh) to 6.2 min (30 atoms, 65 k-points, cell with vacuum) on 16 vCPUs, summing to 19 min.", "Together these used 9.0 vCPU-hours.", "These runs were for 5 cuts of its faces together."]}}